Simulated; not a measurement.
{"formula": "Rb3Fe2Cl9", "space_group": "P-3m1", "property": "magnetic ground state among collinear orders", "method": {"name": "r²SCAN+U+rVV10 (U = 2.5 eV on Fe)", "program": "dft", "known_error": "On oxides and halides with a U in our tests, it told rightly whether a magnet has a net moment or is an antiferromagnet in 158 of 184, missed measured ordered moments by 0.3 μB on average, and gave an order to 10 of 11 that really have none. Its competing phases and elements may have used any of our builds. Put on one zero, their energies agreed within 0.13 meV per atom in nine of ten, but about one magnetic run in fifty ended in another state."}, "notes": ["The moments are spins alone, and a site's is that within a sphere whose radius is about 0.4 of its atom's shortest bond.", "A label such as Cl2 counts that element's sites, in the structure's order.", "In our tests on five chlorides and bromides, the gap in r²SCAN with a U was up to 1.5 eV too narrow."], "caution": "Some of these results are doubtful; see the notes after them.", "values": {"magnetic_order": "antiferromagnetic", "kind_of_order_is_decided_in_this_method": true, "net_moment_μB_per_formula_unit": 0.0, "site_moments_μB": {"Fe": [3.97, -3.97], "Cl2": [0.14, -0.14]}, "list_of_orders": [{"order": "the ground state's order (spins opposed in all of the Fe–Fe pairs at 5.12 Å and all at 6.73 Å)", "energy_meV_per_magnetic_atom": -75}, {"order": "spins opposed in all of the Fe–Fe pairs at 5.12 Å and none at 6.73 Å", "energy_meV_per_magnetic_atom": -72}, {"order": "spins opposed in 2/3 of the Fe–Fe pairs at 5.12 Å and 2/3 at 6.73 Å", "energy_meV_per_magnetic_atom": -57}, {"order": "spins opposed in 2/3 of the Fe–Fe pairs at 5.12 Å and 1/3 at 6.73 Å", "energy_meV_per_magnetic_atom": -56}, {"order": "parallel spins", "energy_meV_per_magnetic_atom": 0}]}, "structure": {"cell": {"a": 6.925, "c": 8.572}, "sites": [["Rb", "1a", 0, 0, 0], ["Rb", "2d", "1/3", "2/3", 0.3412], ["Fe", "2d", "1/3", "2/3", 0.8162], ["Cl", "3e", 0.5, 0, 0], ["Cl", "6i", 0.1707, 0.8293, 0.678]], "relaxed_in": "r²SCAN+U+rVV10 (U = 2.5 eV on Fe)", "starting_structure": "a calculated one from the Alexandria database"}, "ground_state": {"method": "r²SCAN+U+rVV10", "program": "dft", "energy_above_hull_meV_per_atom": 0}, "notes_on_the_results": {"notes": ["By their coarse meshes of k-points, the list's energies can be several meV off.", "Spins are opposed in all of the Fe–Fe pairs at 5.09 Å and in all at 6.74 Å. The spins form alternating (001) layers, 3.1 to 5.4 Å apart. The pairs that Cl bridges at over 140° are Fe–Cl–Fe at 5.09 Å (180°), all opposed.", "This is the lowest state found from nine collinear starts. The list's distances and energies, per Fe, are from rougher runs with fewer k-points, on the structure relaxed from parallel spins. With the two compared states relaxed and with the full k-points, this state lies 77 meV per Fe below parallel spins. The list leaves out further states, from −33 up."]}}